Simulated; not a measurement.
{"formula": "SrGa2O(BO3)2", "space_group": "R32", "property": "effective masses", "method": {"name": "r²SCAN without spin–orbit coupling or phonons, as the bare bands' conductivity masses, averaged over each edge's carriers at 300 K", "program": "The DFT code and BoltzTraP2 26.3.1", "known_error": "We have no test on bands as narrow as its holes', whose masses depend strongly on the functional, and whose real carriers often hop as small polarons, while in our tests the electrons' masses of 12 semiconductors were 8% off HSE06's."}, "notes": ["A carrier's mass is the harmonic mean over directions.", "The distance to the next band is the least at one k-point, among the states within 0.1 eV of the edge.", "Coordinates of k are in the reciprocal axes of the conventional cell.", "The remaining notes are on the crystal's structure and ground state.", "The gap in r²SCAN is typically 20 to 30% too narrow, by our tests."], "caution": "The crystal's structure or ground state is in some doubt; see the notes after the results.", "values": {"electron_mass_mₑ": 0.56, "electron_masses_by_direction_mₑ": {"in the ab plane": 0.57, "along c": 0.55}, "electron_density_of_states_mass_mₑ": 0.55, "effective_density_of_conduction_states_at_300_K_per_cm3": 1e+19, "conduction_bottom_at": "Γ", "distance_to_the_next_conduction_band_eV": 2.44, "hole_mass_mₑ": 25, "hole_masses_by_direction_mₑ": {"in the ab plane": 42, "along c": 14}, "hole_density_of_states_mass_mₑ": 26, "effective_density_of_valence_states_at_300_K_per_cm3": 3.4e+21, "valence_top_at": "zone-boundary point k = (0.5, 0, 0.5)", "distance_to_the_next_valence_band_eV": 0.0}, "structure": {"cell": {"a": 4.938, "c": 24.954}, "sites": [["Sr", "3a", 0, 0, 0], ["Ga", "6c", 0, 0, 0.4301], ["B", "6c", 0, 0, 0.2659], ["O", "3b", 0, 0, 0.5], ["O", "18f", 0.0384, 0.7434, 0.2685]], "relaxed_in": "r²SCAN", "starting_structure": "a calculated one from the Alexandria database"}, "ground_state": {"method": "r²SCAN", "program": "dft", "energy_above_hull_meV_per_atom": 46, "magnetic_order": "none"}, "notes_on_the_results": {"notes": ["The remaining notes are on the crystal's structure and ground state.", "Another structure of this formula, a measured one (COD 6000027) in space group Cmcm, lies 40 meV per atom below the crystal."]}, "run_times": {"this_property": ["r²SCAN single point with band energies, 3 runs (12 atoms, 64 k-points): from 11 s (bands at 42 k-points) to 22 s (bands at 99 k-points) on 4 vCPUs (AMD EPYC), summing to 44 s.", "r²SCAN single point with band energies, 2 runs (12 atoms, 64 k-points, bands at 320 k-points): 13 to 18 s each on 16 vCPUs (AMD EPYC).", "BoltzTraP2, band interpolation and Boltzmann transport (12 atoms, 3 bands, 154 irreducible k-points): 5 s on 4 vCPUs (AMD EPYC).", "Together these used 12 vCPU-minutes."]}}